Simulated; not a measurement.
{"formula": "PbIn2PuO8", "space_group": "Cmmm", "property": "magnetic ground state among collinear orders", "method": {"name": "r²SCAN", "program": "dft", "known_error": "On compounds of Ce, Yb and the actinides in our tests, it told rightly whether a magnet has a net moment or is an antiferromagnet in 29 of 41, and gave moments to 30 of 43 that have no magnetic order."}, "notes": ["The moments are spins alone, and a site's is that within a sphere whose radius is about 0.4 of its atom's shortest bond.", "A label such as O2 counts that element's sites, in the structure's order.", "The values with spin–orbit coupling rest on a further run, with no atom moved and the spins started along c. All the others leave it out. A small change in an actinide's spin doesn't show that the coupling matters little.", "A partly filled 5f shell has several states in r²SCAN, and a calculation can end in one that is up to 0.1 eV per atom above the lowest, with another gap and another ranking of the magnetic orders.", "The moments on plutonium are the spins alone, without the orbital moment, which opposes the spin and is usually as large or larger. The real moments on plutonium, and their order, may be quite different, or they may vanish.", "r²SCAN puts the filled 5f levels of plutonium too high and the empty ones too low, so the real gap may be much wider than r²SCAN's, as it was by 1.5 to 2 eV in our tests of three dioxides."], "caution": "Some of these results are doubtful; see the notes after them.", "values": {"magnetic_order": "antiferromagnetic", "kind_of_order_is_decided_in_this_method": true, "net_moment_μB_per_formula_unit": 0.0, "site_moments_μB": {"Pu": [2.11, -2.11], "O2": [0.06, -0.06], "O3": [0.09, -0.09]}, "with_spin_orbit": {"sizes_of_spin_moments_μB": {"Pu": 1.94}}, "without_it_on_the_same_k_points": {"sizes_of_spin_moments_μB": {"Pu": 2.11}}, "list_of_orders": [{"order": "the ground state's order (spins opposed in half of the Pu–Pu pairs at 4.90 Å and none at 6.76 Å)", "energy_meV_per_magnetic_atom": -2.5}, {"order": "spins opposed in half of the Pu–Pu pairs at 4.90 Å and all at 6.76 Å", "energy_meV_per_magnetic_atom": -2.0}, {"order": "parallel spins", "energy_meV_per_magnetic_atom": 0}, {"order": "spins opposed in none of the Pu–Pu pairs at 4.90 Å and all at 6.76 Å", "energy_meV_per_magnetic_atom": 0.4}, {"order": "spins opposed in all of the Pu–Pu pairs at 4.90 Å and all at 6.76 Å", "energy_meV_per_magnetic_atom": 0.5}]}, "structure": {"cell": {"a": 6.817, "b": 7.044, "c": 6.765}, "sites": [["Pb", "2a", 0, 0, 0], ["In", "4l", 0, 0.5, 0.2486], ["Pu", "2d", 0, 0, 0.5], ["O", "4g", 0.305, 0, 0], ["O", "4h", 0.3002, 0, 0.5], ["O", "8n", 0, 0.192, 0.2658]], "relaxed_in": "r²SCAN", "starting_structure": "a calculated one from the Alexandria database"}, "ground_state": {"method": "r²SCAN", "program": "dft", "energy_above_hull_meV_per_atom": 70}, "notes_on_the_results": {"notes": ["By their coarse meshes of k-points, the list's energies can be several meV off.", "Spins are opposed in half of the Pu–Pu pairs at 4.90 Å and in none at 6.76 Å. The spins form alternating (110) layers, 4.9 Å apart.", "This is the lowest state found from seven collinear starts. The list's distances and energies, per Pu, are from rougher runs with fewer k-points, on the structure relaxed from parallel spins. With the full k-points, and relaxed only where that promised a gain, this state lies 2.5 meV per Pu below parallel spins. Relaxing this order promised next to no gain, so its structure is the one to which the parallel start relaxed. The list leaves out further states, from +0.6 up. In the list, the state at 0 is a metal."]}}